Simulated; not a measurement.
{"formula": "Cu2SiSe1.5S1.5", "space_group": "Cc", "property": "random alloy", "of": {"alloy": "Cu2Si(Se1-xSx)3", "x": 0.5}, "method": {"name": "r²SCAN on a special quasirandom cell of 96 atoms, at 0 K and without the entropy of mixing; the gap is HSE06's without spin–orbit coupling, self-consistent on one k-point, plus what a dense mesh adds in the end members, and with degenerate band edges averaged", "program": "The DFT code, and icet 4.0 for the arrangement", "known_error": "In our tests on 80 compounds of Cu or Ag, HSE06 missed the measured gap by 0.35 eV on average, and was usually too narrow; in 15 alloys, mostly of tetrahedral semiconductors, its bowing was 0.2 eV off on average."}, "notes": ["A point with no name holds a band edge of an end member, and in the alloy may lie on a valley's slope.", "The distances are means over each shared site's 4 nearest atoms.", "Se is spread evenly over 3 kinds of site, though real atoms may prefer one.", "Coordinates of k are in the reciprocal axes of the conventional cell."], "caution": "Some of these results are doubtful; see the notes after them.", "values": {"band_gap_eV": 1.88, "band_gap_with_spin_orbit_eV": 1.87, "gap_type": null, "valence_top_at": "Γ", "conduction_bottom_at": "Γ", "gaps_to_the_conduction_edge_at_other_points_eV": {"zone-boundary point k = (0, 1, 0)": 2.15, "near k = (0.6, 0, −0.59)": 2.29, "zone-boundary point k = (0.5, 0.5, −0.5)": 2.31}, "bowing_at_this_x_eV": 0.2, "end_members_gaps_in_this_structure_eV": {"Cu2SiSe3": 1.4, "Cu2SiS3": 2.46}, "mixing_energy_meV_per_atom": 9.0, "interaction_parameter_eV_per_shared_site": 0.072, "formation_energy_eV_per_atom": -0.443, "density_g_per_cm3": 4.69, "volume_Å3_per_atom": 18.98, "volume_above_vegards_law_percent": -0.1, "mean_nearest_neighbour_distances_Å": {"Cu–Se": 2.41, "Cu–S": 2.29, "Si–Se": 2.31, "Si–S": 2.19}}, "structure": {"cell": {"a": 6.491, "b": 11.412, "c": 6.481, "beta": 108.4}, "sites": [["Cu", "4a", 0, 0.0874, 0], ["Cu", "4a", 0.0049, 0.2543, 0.4981], ["Si", "4a", 0.0247, 0.4154, 0.021], [{"Se": 0.5, "S": 0.5}, "4a", 0.378, 0.4156, 0.1191], [{"Se": 0.5, "S": 0.5}, "4a", 0.388, 0.0774, 0.1433], [{"Se": 0.5, "S": 0.5}, "4a", 0.3851, 0.2399, 0.6207]], "relaxed_in": "r²SCAN", "starting_structure": "one between the relaxed Cu2SiSe3 and Cu2SiS3, both begun in the structure of Cu2SiSe3, which is a calculated one from the Materials Project"}, "ground_state": {"method": "r²SCAN", "program": "dft", "energy_above_hull_meV_per_atom": 22}, "notes_on_the_results": {"notes": ["The direct and indirect gaps are too close to tell which is the smaller.", "Among measured and predicted phases the hull is of Cu2SiSeS2 (Cc), Cu3SiSe4 (I-42m), SiSe2 (P2_1/c) and Cu4Si (P2_13), and lies 13 meV per atom below the end members in this structure, from which the mixing energy is taken.", "The structure is the supercell's average, in Cu2SiSe3's symmetry, and the atoms lie up to 0.24 Å from its sites. A learned potential took the relaxation's first steps, and DFT finished it.", "The formation energy is relative to fcc Cu, diamond Si, orthorhombic S₈ and trigonal Se.", "The SiSe₂ on the hull lies 9 meV per atom below a measured form, which is in space group Ibam (COD 2107125)."]}, "run_times": {"this_property": ["r²SCAN single point, 3 runs (12 atoms): from 42 s (180 k-points) to 62 s (192 k-points) on 4 vCPUs (Intel Xeon), summing to 2.5 min.", "r²SCAN relaxation (12 atoms, 80 k-points, 4 steps): 22 s on 4 vCPUs (AMD EPYC 9R45).", "r²SCAN single point with band energies, 2 runs (12 atoms, 96 k-points): 18 s (bands at 5 k-points) and 78 s (bands at 150 k-points) on 4 vCPUs.", "The learned potential PET-MAD, first guess at the structure, which DFT may not use (12 atoms): 15 s on 4 vCPUs (Intel Xeon).", "r²SCAN single point, 4 runs (12 atoms): from 15 s to 31 s (both of those: 64 k-points) on 4 vCPUs (AMD EPYC), summing to 89 s.", "r²SCAN relaxation (12 atoms, 45 k-points, 5 steps): 20 s on 4 vCPUs (AMD EPYC).", "r²SCAN relaxation (96 atoms, 2×2×2 k-mesh, 4 steps): 1.8 min on 16 vCPUs (AMD EPYC).", "r²SCAN single point with band energies, 2 runs: 12 s (12 atoms, 45 k-points, bands at 118 k-points) and 64 s (96 atoms, 1 k-point, bands at 7 k-points) on 16 vCPUs (AMD EPYC).", "r²SCAN single point with band energies, 3 runs (12 atoms): from 7 s (8 k-points, bands at 5 k-points) to 15 s (45 k-points, bands at 22 k-points) on 4 vCPUs (AMD EPYC), summing to 33 s.", "The learned potential PET-MAD, relaxations of the shaken end members, with the choice of their supercell (96 atoms): 79 s on 4 vCPUs (AMD EPYC).", "HSE06 single point with band energies, 4 runs (12 atoms, bands at 5 k-points): from 21 s (8 k-points) to 61 s (4×4×4 k-mesh) on 16 vCPUs (AMD EPYC), summing to 2.5 min.", "icet and the learned potential PET-MAD, search for a special quasirandom structure, and its relaxation to start DFT from (96 atoms): 62 s on 4 vCPUs (Intel Xeon).", "r²SCAN+SOC single point with band energies, 2 runs (12 atoms, 8 k-points, bands at 5 k-points): 20 to 34 s each on 4 vCPUs (AMD EPYC).", "HSE06 single point with unfolded bands (96 atoms, 1 k-point, bands at 5 k-points): 23 min on 32 vCPUs (AMD EPYC).", "Together these used 15 vCPU-hours.", "Its runs, timed or not, include those on its pure end members."]}}